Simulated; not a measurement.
{"formula": "AgCuCdSiTe4", "space_group": "I-4", "property": "orbital make-up of the electronic states", "method": {"name": "r²SCAN+rVV10, with Löwdin's projections of the states", "program": "our DFT code", "known_error": "In our tests on 61 crystals, our DFT code and VASP agreed within 0.05 eV on a centre and 1 point on a share nine times in ten, but another choice of orbitals often changes a share by 10 to 60% of itself, and typically moves a centre by 0.1 eV, or by 0.3 for an early metal's d and 0.7 for a metal's p."}, "notes": ["Our DFT code projects the states on free atoms' orbitals, made orthogonal by Löwdin's method, and our own script averages over energy, so counts and shares are approximate.", "A shell's centre is the mean energy of the middle 80% of its filled states, over all its element's atoms, and its marks are the means around their 10% and 90% points. Its count includes its share of the bonds, so a formally empty shell has one too.", "In our tests against measurement (in arXiv:1505.05245 and arXiv:2007.11150), r²SCAN put the d states of Zn and Cd 1.6 to 3.2 eV too high.", "Energies are from the valence-band top, and states are counted down to −12 eV, or −17 for Cd 4d, Si 3p, Te 5s and Te 5p. A shell may have gaps between its marks, so its centre is a mean and needn't be a level. Weight in a distant band can pull a mark far out, and the centre too.", "The shares of the highest filled and the lowest empty state are means over any states that are degenerate with them. Those within 0.3 eV can differ, since a flatter band nearby can outweigh that state.", "These states are calculated without spin–orbit coupling, which would split Te 5p.", "The remaining notes are on the crystal's structure and ground state.", "r²SCAN+rVV10 puts Cu's and Ag's filled d levels too high, so such a compound's gap is typically 0.6 to 1.1 eV too narrow, and can close.", "With spin–orbit coupling a gap in r²SCAN+rVV10 is usually too narrow, so it needn't be nearer the real one than the gap without."], "caution": "Some of these results are doubtful; see the notes after them.", "structure": {"cell": {"a": 6.231, "c": 12.028}, "sites": [["Ag", "2a", 0, 0, 0], ["Cu", "2b", 0, 0, 0.5], ["Cd", "2c", 0, 0.5, 0.25], ["Si", "2d", 0, 0.5, 0.75], ["Te", "8g", 0.2151, 0.2581, 0.6214]], "relaxed_in": "r²SCAN+rVV10", "starting_structure": "a calculated one from the Open Quantum Materials Database"}, "values": {"filled_shells": {"Ag 4d": {"electrons_per_atom": 9.9, "centre_eV": -4.14, "lower_mark_eV": -4.9, "upper_mark_eV": -2.4}, "Cu 3d": {"electrons_per_atom": 9.8, "centre_eV": -2.19, "lower_mark_eV": -3.4, "upper_mark_eV": -1.0}, "Cd 4d": {"electrons_per_atom": 10.0, "centre_eV": -9.01, "lower_mark_eV": -9.1, "upper_mark_eV": -8.9}, "Si 3p": {"electrons_per_atom": 2.5, "centre_eV": null, "lower_mark_eV": null, "upper_mark_eV": -2.1}, "Te 5s": {"electrons_per_atom": 1.8, "centre_eV": -11.59, "lower_mark_eV": -12.8, "upper_mark_eV": -6.9}, "Te 5p": {"electrons_per_atom": 4.6, "centre_eV": -3.05, "lower_mark_eV": -5.6, "upper_mark_eV": -0.7}}, "shares_within_0.3_eV_of_the_valence_band_top_percent": {"Te 5p": 68, "Cu 3d": 19, "Ag 4d": 6, "Si 3p": 1, "Te 5s": 1, "the rest": 4}, "shares_within_0.3_eV_of_the_conduction_band_bottom_percent": {"Te 5p": 36, "Te 5s": 10, "Si 3p": 2, "Cu 3d": 2, "Ag 4d": 1, "the rest": 48}, "shares_of_the_highest_filled_state_percent": {"Te 5p": 71, "Cu 3d": 19, "Ag 4d": 6, "the rest": 3}, "shares_of_the_lowest_empty_state_percent": {"Te 5p": 22, "Te 5s": 21, "Cu 3d": 2, "Ag 4d": 1, "the rest": 54}}, "ground_state": {"method": "r²SCAN+rVV10", "program": "our DFT code", "energy_above_hull_meV_per_atom": 9, "magnetic_order": "none"}, "notes_on_the_results": {"notes": ["Part of Si 3p lies far down, among the s bands, which pull its lower mark down to −11.7 eV, and can pull its centre too, which comes out at −5.35 eV, so neither is given as a value.", "The rest of the states lies in shells that aren't named, such as most elements' outer s, or in no orbital, as between the atoms. At the conduction-band bottom it is so large that the named shells are a poor description. Most metals' empty p shells aren't projected on, so their neighbours' counts and shares take in part of that weight."]}, "run_times": {"this_property": ["Our DFT code, r²SCAN+rVV10 single point with density of states (8 atoms, 6×6×6 k-mesh, 10×10×10 k-mesh for the density of states): 20 s on 16 vCPUs (AMD EPYC)."]}}